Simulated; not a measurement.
{"formula": "SrAgScTe3", "space_group": "P2_1/m", "property": "band gap", "method": {"name": "HSE06, without phonons or spin–orbit coupling, but for the values that name the coupling", "program": "dft", "known_error": "In our tests on 80 compounds of Cu or Ag, HSE06 missed the measured gap by 0.35 eV on average, and was usually too narrow."}, "notes": ["The change that spin–orbit coupling makes to the gap is from HSE06 made self-consistent with it.", "Coordinates of k are in the reciprocal axes of the conventional cell."], "structure": {"cell": {"a": 8.539, "b": 4.307, "c": 9.882, "beta": 104.96}, "sites": [["Ag", "2e", 0.0809, 0.25, 0.0857], ["Sr", "2e", 0.207, 0.25, 0.7598], ["Sc", "2e", 0.6791, 0.25, 0.6645], ["Te", "2e", 0.0971, 0.25, 0.371], ["Te", "2e", 0.5616, 0.25, 0.3548], ["Te", "2e", 0.7252, 0.25, 0.968]], "relaxed_in": "r²SCAN+rVV10", "starting_structure": "a calculated one from the Alexandria database"}, "values": {"band_gap_eV": 1.0, "gap_type": "indirect", "valence_top_at": "Γ", "conduction_bottom_at": "zone-boundary point k = (0, 0, 0.5)", "least_direct_gap_eV": 1.08, "least_direct_gap_at": "Γ", "band_gap_with_spin_orbit_eV": 0.8, "least_direct_gap_with_spin_orbit_eV": 0.89}, "ground_state": {"method": "r²SCAN+rVV10", "program": "dft", "energy_above_hull_meV_per_atom": 0, "band_gap_eV": 0.59, "band_gap_with_spin_orbit_eV": 0.43, "magnetic_order": "none"}, "run_times": {"this_property": ["HSE06 single point with band energies, 2 runs (12 atoms): 16 s (12 k-points, bands at 1 k-point) and 46 s (50 k-points, bands at 3 k-points) on 16 vCPUs (Intel Xeon).", "HSE06 single point (12 atoms, 50 k-points): 44 s on 16 vCPUs (Intel Xeon).", "HSE06+SOC single point with band energies (12 atoms, 12 k-points, bands at 1 k-point): 46 s on 32 vCPUs (Intel Xeon).", "Together these used 53 vCPU-minutes."]}}